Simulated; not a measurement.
{"formula": "Mn5Si3O12", "space_group": "C2/c", "property": "the elastic constants, and the bulk, shear and Young's moduli, in a hybrid", "method": {"name": "small strains in a hybrid, starting from the crystal as relaxed in PBE0", "program": "dft", "run_in": "PBE0", "as_run": ["The DFT code strained the relaxed crystal in PBE0. Its stresses aren't corrected for its coarse k-mesh, since we make no such correction for a magnetic insulator."], "by_quantity": ["elastic constant C₁₁, elastic constant C₁₂, elastic constant C₁₃, elastic constant C₃₃, elastic constant C₄₄, elastic constant C₆₆: PBE0; in the listed cell's axes, as a mean over any domains of the calculated C2/c structure"], "in_general": "The crystal is strained slightly along each independent direction, in the hybrid that relaxed it and its own magnetic order. Each cell's atoms are relaxed on a coarse k-mesh, and r²SCAN's change of stress on a fine one corrects for that, except in a magnetic or correlated insulator, or where a strain nearly closes r²SCAN's gap. The moduli are Hill's means at 0 K. The DFT code relaxes the crystal and each strained cell's atoms, and gives the stresses. Our own scripts combine them and fit the constants."}, "notes": ["The DFT code strained the relaxed crystal in PBE0. Its stresses aren't corrected for its coarse k-mesh, since we make no such correction for a magnetic insulator."], "structure": {"cell": {"a": 11.914, "b": 16.56, "c": 10.261, "beta": 125.21}, "sites": [["Mn", "4a", 0, 0, 0], ["Mn", "4b", 0, 0.5, 0], ["Mn", "4c", 0.25, 0.25, 0], ["Mn", "4d", 0.25, 0.25, 0.5], ["Mn", "4e", 0, 0.1229, 0.25], ["Mn", "4e", 0, 0.6278, 0.25], ["Mn", "8f", 0.0637, 0.3092, 0.1271], ["Mn", "8f", 0.1942, 0.0599, 0.8673], ["Si", "8f", 0.0701, 0.1888, 0.6295], ["Si", "8f", 0.1876, 0.4334, 0.3861], ["Si", "8f", 0.2457, 0.1229, 0.2375], ["O", "8f", 0.0175, 0.0962, 0.6209], ["O", "8f", 0.0383, 0.2604, 0.9112], ["O", "8f", 0.0961, 0.4027, 0.6186], ["O", "8f", 0.1018, 0.2039, 0.4959], ["O", "8f", 0.1074, 0.4948, 0.9157], ["O", "8f", 0.1342, 0.3421, 0.3916], ["O", "8f", 0.1398, 0.0476, 0.1933], ["O", "8f", 0.1539, 0.0455, 0.468], ["O", "8f", 0.1536, 0.4311, 0.2077], ["O", "8f", 0.1717, 0.1941, 0.2719], ["O", "8f", 0.2061, 0.1919, 0.8152], ["O", "8f", 0.2331, 0.3535, 0.9026]], "relaxed_in": "PBE0", "starting_structure": "a measured one from the Crystallography Open Database"}, "values": {"bulk_modulus_in_GPa": 150, "shear_modulus_in_GPa": 61, "Young's_modulus_in_GPa": 160}, "notes_on_the_results": {"notes": ["Elastic constants in GPa (atoms relaxed under strains of about 1%, x along a and y in the plane of a and b, averaged over magnetic domains): C₁₁ = 226, C₁₂ = 102, C₁₃ = 103, C₂₂ = 243, C₂₃ = 120, C₃₃ = 234, C₄₄ = 63.6, C₅₅ = 54.5, C₆₆ = 60.4, C₁₅ = 5.2, C₂₅ = −0.9, C₃₅ = −2.5, C₄₆ = −3.2.", "A polycrystal, by Hill's mean: bulk modulus 150 GPa, shear modulus 60.6 GPa, Young's modulus 160 GPa, Poisson's ratio 0.32."]}, "run_times": {"this_calculation": ["PBE0 relaxation in a fixed cell for the elastic constants, 13 runs (80 atoms, 8 k-points, spin-polarised): from 4.9 min to 16 min (both of those: 6 steps) on 32 vCPUs, summing to 1.7 h."]}}